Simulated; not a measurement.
{"formula": "TlCoMnCl6", "space_group": "P1", "property": "orbital make-up of the electronic states", "method": {"name": "r²SCAN+U+rVV10 (U = 2.3 eV on Co and 1.7 eV on Mn), with Löwdin's projections of the states", "program": "our DFT code", "known_error": "In our tests on eleven compounds of Cr to Ni, VASP's U, which acts on other orbitals than our DFT code's, gave the d states 1 to 9 points more of the valence edge, in one made the lowest empty state another band's, and moved the d states' centre up by up to 0.4 eV and the anion's p down by up to 0.6 in the five where those were compared, while another choice of orbitals often changes a share by 10 to 60% of itself."}, "notes": ["Our DFT code projects the states on free atoms' orbitals, made orthogonal by Löwdin's method, and our own script averages over energy, so counts and shares are approximate.", "A shell's centre is the mean energy of the middle 80% of its filled states, over all its element's atoms, and its marks are the means around their 10% and 90% points. Its count includes its share of the bonds, so a formally empty shell has one too.", "Energies are from the valence-band top, and states are counted down to −12 eV, or −17 for Tl 6s, Tl 6p and Cl 3p. A shell may have gaps between its marks, so its centre is a mean and needn't be a level. Weight in a distant band can pull a mark far out, and the centre too.", "The U lowers the filled states of the shell that it acts on and raises the empty ones, so these figures depend on its size.", "The shares of the highest filled and the lowest empty state are means over any states that are degenerate with them. Those within 0.3 eV can differ, since a flatter band nearby can outweigh that state.", "The rest of the states lies in shells that aren't named, such as most elements' outer s, or in no orbital, as between the atoms. Most metals' empty p shells aren't projected on, so their neighbours' counts and shares take in part of that weight.", "These states are calculated without spin–orbit coupling, which would split Tl 6p.", "The remaining notes are on the crystal's structure and ground state.", "In our tests on five chlorides and bromides, the gap in r²SCAN with a U was up to 1.5 eV too narrow.", "r²SCAN+U+rVV10 can choose the wrong magnetic order, or give one to a crystal that really has none."], "caution": "The crystal's structure or ground state is in some doubt; see the notes after the results.", "values": {"filled_shells": {"Tl 6s": {"electrons_per_atom": 1.9, "centre_eV": -3.03, "lower_mark_eV": -5.3, "upper_mark_eV": -0.4}, "Tl 6p": {"electrons_per_atom": 0.7, "centre_eV": null, "lower_mark_eV": null, "upper_mark_eV": -1.3}, "Co 3d": {"electrons_per_atom": 7.2, "centre_eV": -3.31, "lower_mark_eV": -5.2, "upper_mark_eV": -0.9}, "Mn 3d": {"electrons_per_atom": 5.1, "centre_eV": -3.96, "lower_mark_eV": -5.0, "upper_mark_eV": -1.6}, "Cl 3p": {"electrons_per_atom": 5.5, "centre_eV": -2.5, "lower_mark_eV": -4.6, "upper_mark_eV": -0.9}}, "shares_within_0.3_eV_of_the_valence_band_top_percent": {"Cl 3p": 64, "Tl 6s": 16, "Mn 3d": 12, "Co 3d": 6, "Tl 6p": 1, "the rest": 2}, "shares_within_0.3_eV_of_the_conduction_band_bottom_percent": {"Cl 3p": 57, "Mn 3d": 34, "Tl 6s": 4, "Tl 6p": 1, "Co 3d": 1, "the rest": 2}, "shares_of_the_highest_filled_state_percent": {"Cl 3p": 63, "Tl 6s": 20, "Mn 3d": 11, "Co 3d": 4, "Tl 6p": 1, "the rest": 1}, "shares_of_the_lowest_empty_state_percent": {"Cl 3p": 55, "Mn 3d": 38, "Tl 6p": 3, "Co 3d": 1, "the rest": 3}, "other_spins_edge_below_the_valence_band_top_eV": 0.01, "other_spins_edge_above_the_conduction_band_bottom_eV": 2.82, "top_and_bottom_have_opposite_spins": false}, "structure": {"cell": {"a": 6.229, "b": 6.237, "c": 6.838, "alpha": 90.57, "beta": 91.43, "gamma": 117.88}, "sites": [["Tl", "1a", 0, 0, 0], ["Co", "1a", 0.3311, 0.6817, 0.4998], ["Mn", "1a", 0.6691, 0.3354, 0.5027], ["Cl", "1a", 0.0042, 0.6257, 0.2833], ["Cl", "1a", 0.3701, 0.9946, 0.7202], ["Cl", "1a", 0.3781, 0.365, 0.3029], ["Cl", "1a", 0.6319, 0.6199, 0.7044], ["Cl", "1a", 0.6383, 0.0039, 0.3122], ["Cl", "1a", 0.9971, 0.3699, 0.6948]], "relaxed_in": "r²SCAN+U+rVV10 (U = 2.3 eV on Co and 1.7 eV on Mn)", "starting_structure": "a calculated one from the Alexandria database"}, "ground_state": {"method": "r²SCAN+U+rVV10", "program": "our DFT code", "energy_above_hull_meV_per_atom": 77, "magnetic_order": "ferrimagnetic", "kind_of_order_is_decided_in_this_method": false}, "notes_on_the_results": {"notes": ["Part of Tl 6p lies far down, among the s bands, which pull its lower mark down to −15.1 eV, and can pull its centre too, which comes out at −5.83 eV, so neither is given as a value.", "The remaining notes are on the crystal's structure and ground state.", "The crystal's structure is within 0.1 Å of space group C2.", "The magnetic order is undecided, since the lowest states are too close to rank with confidence.", "The gap depends on the order: in r²SCAN+U+rVV10 and on the same k-points, another state, with opposed spins and no net moment, has a gap that is 0.17 eV wider.", "The electrons with a U may settle in several states, and this is the lowest that a search found in this cell."]}, "run_times": {"this_property": ["Our DFT code, r²SCAN+U+rVV10 single point with density of states (9 atoms, 180 k-points, 800-point k-mesh for the density of states, spin-polarised): 3.8 min on 16 vCPUs (Intel Xeon)."]}}